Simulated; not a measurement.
{"formula": "Pb2NbO2(SeO3)2Cl", "space_group": "P2_1", "property": "relaxed structure and ground state", "method": {"name": "vdW-DF2", "program": "VASP 6.6.1", "in_general": "The crystal is relaxed with density functional theory in VASP, a plane-wave PAW code, using vdW-DF2, a nonlocal van der Waals functional, with spin. DFT starts from a learned potential's guess (PET-MAD or PET-OMat) where that lies near the starting structure, and from the starting structure too where the guess goes far. A few collinear magnetic orders are tried wherever a moment survives, and the relaxation keeps the starting symmetry unless such an order lowers it. All this is at 0 K, for perfectly ordered crystals, without zero-point energy, spin–orbit coupling or a Hubbard U. VASP gives the energies, forces and stresses, and our own optimiser moves the atoms and the cell, with the stress corrected for the finite cutoff.", "caveats": ["Spin–orbit coupling, which is left out, may narrow this gap. In our tests on 186 insulators with lead, pooled over methods from PBE and r²SCAN to hybrids and G₀W₀, it took 0.3 eV off the gap in the median, and up to 1.4."]}, "structure": {"cell": {"a": 8.814, "b": 5.569, "c": 11.035, "beta": 111.93}, "sites": [["Pb", "2a", 0.1817, 0, 0.1979], ["Pb", "2a", 0.3067, 0.4638, 0.5215], ["Nb", "2a", 0.3419, 0.4642, 0.9336], ["Se", "2a", 0.1175, 0.9615, 0.797], ["Se", "2a", 0.4846, 0.4533, 0.2714], ["Cl", "2a", 0.1365, 0.9432, 0.4593], ["O", "2a", 0.0887, 0.4096, 0.2665], ["O", "2a", 0.1233, 0.2395, 0.8806], ["O", "2a", 0.1771, 0.7512, 0.9324], ["O", "2a", 0.3185, 0.3813, 0.1262], ["O", "2a", 0.325, 0.529, 0.7683], ["O", "2a", 0.4216, 0.7148, 0.3277], ["O", "2a", 0.4402, 0.2362, 0.3722], ["O", "2a", 0.4713, 0.1621, 0.9616]], "relaxed_in": "vdW-DF2", "starting_structure": "a measured one from the Crystallography Open Database", "before_relaxation": {"space_group": "P2_1", "cell": {"a": 8.511, "b": 5.415, "c": 10.73, "beta": 111.75}, "sites": [["Pb", "2a", 0.1832, 0, 0.1984], ["Pb", "2a", 0.3039, 0.458, 0.5168], ["Nb", "2a", 0.341, 0.4547, 0.9334], ["Se", "2a", 0.1165, 0.9561, 0.7982], ["Se", "2a", 0.4852, 0.449, 0.2735], ["Cl", "2a", 0.1339, 0.9346, 0.4528], ["O", "2a", 0.0914, 0.4043, 0.267], ["O", "2a", 0.1236, 0.2253, 0.8846], ["O", "2a", 0.174, 0.7423, 0.9293], ["O", "2a", 0.3194, 0.3875, 0.1291], ["O", "2a", 0.3281, 0.5164, 0.7678], ["O", "2a", 0.4209, 0.701, 0.3358], ["O", "2a", 0.44, 0.2256, 0.3682], ["O", "2a", 0.4679, 0.1475, 0.9633]]}}, "values": {"volume_Å3_per_atom": 17.94, "density_g_per_cm3": 5.48, "formation_energy_eV_per_atom": -1.649, "band_gap_eV": 2.39, "least_direct_gap_eV": 2.44, "magnetic_order": "none"}, "measured": ["Measured at an unlisted temperature: a = 8.511 Å, b = 5.415 Å, c = 10.730 Å and β = 111.75° (Cao et al., Chemical Communications, 2013; COD 7109946). The relaxed volume is 9.4% larger. In the measured cell, the relaxed fractional coordinates put every atom within 0.10 Å of its measured place."], "notes_on_the_results": {"notes": ["Relaxed Pb₂NbO₂(SeO₃)₂Cl: space group P2_1, 28 atoms in the primitive cell, 17.94 Å³ per atom, 5.48 g/cm³", "Neighbours: Pb1 has 5 O at 2.60 to 2.89 Å and 1 Cl at 3.07 Å [2 more O at 3.23 to 3.26 Å]. Pb2 has 6 O at 2.59 to 3.03 Å and 2 Cl at 3.01 and 3.22 Å. Nb has 6 O at 1.81 to 2.26 Å [NbO₆ octahedron, uneven bonds, angles 76 to 103°]. Se1 and Se2 have 3 O at 1.71 to 1.81 Å [SeO₃ trigonal pyramid]. Cl has 3 Pb (1 at 3.01, 1 at 3.07 and 1 at 3.22 Å). O1 has 1 Se at 1.71 Å and 2 Pb at 2.63 and 2.77 Å. O2 and O4 have 1 Se at 1.77 to 1.79 Å, 1 Nb at 2.19 to 2.26 Å (Se–O–Nb 118 to 119°) and 1 Pb at 2.70 to 2.89 Å. O3 has 1 Se at 1.81 Å and 1 Nb at 2.16 Å (Se–O–Nb 118°). O5 has 1 Nb at 1.81 Å and 1 Pb at 2.69 Å (Nb–O–Pb 161°). O6 and O7 have 1 Se at 1.75 to 1.78 Å and 3 Pb at 2.59 to 3.03 Å. O8 has 2 Nb at 1.96 and 1.99 Å (151° apart). The shortest Pb–Se distance is 3.54 Å and Nb–Nb 3.82 Å.", "Formation energy: −1.649 eV per atom, from fcc Pb (space group Fm-3m), bcc Nb (space group Im-3m), trigonal Se (space group P3_121), Cl₂ molecules and O₂ molecules.", "Magnetism: no moments survive from a start with parallel spins.", "Band gap (vdW-DF2): 2.39 eV, indirect, from a point near k = (0, 0.28, 0.5) to Γ. The least direct gap is 2.44 eV, at the zone-boundary point k = (0, 0, 0.5). Spin–orbit coupling, which is left out, may narrow this gap. In our tests on 186 insulators with lead, pooled over methods from PBE and r²SCAN to hybrids and G₀W₀, it took 0.3 eV off the gap in the median, and up to 1.4. Here k is in the reciprocal axes of the conventional cell."]}, "run_times": {"this_calculation": ["The learned potential PET-MAD, first guess at the structure, which DFT may not use (28 atoms): 14 s on 4 vCPUs (AMD EPYC).", "VASP, vdW-DF2 single point (28 atoms, 12 k-points, spin-polarised, light settings): 2.6 min on 32 vCPUs (AMD EPYC).", "The learned potential PET-OMat, finite-difference Hessian to precondition DFT's relaxation, 2 runs (28 atoms): 12 to 15 s each on 4 vCPUs (AMD EPYC).", "VASP, vdW-DF2 relaxation, 2 runs (28 atoms): 12 min (12 k-points, 10 steps) and 22 min (50 k-points, 3 steps) on 32 vCPUs.", "VASP, vdW-DF2 single point with band energies (28 atoms, 24 k-points, bands at 93 k-points): 23 min on 32 vCPUs (Intel Xeon).", "Together these used 32 vCPU-hours."]}}